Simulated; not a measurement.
{"title": "Infrared bands before and after a step. Dissociative adsorption, on bare Si(100), with buckled dimers (p(2×2)): SiMe₃Cl dissociates at its bond to Cl", "sort": "dissociative adsorption", "process": "Steps of this sort occur in an inhibitor's adsorption for area-selective deposition. These molecules and this surface are one of many combinations that were calculated for comparison, and need not be a working process.", "equation": "SiMe₃Cl → SiMe₃* + Cl*", "notation": "A star marks what is bound to the surface. Me is methyl.", "surface": "bare Si(100), with buckled dimers (p(2×2))", "molecules": ["SiMe₃Cl, chlorotrimethylsilane"], "series": [{"series": "on several surfaces: SiMe₃Cl dissociates at its bond to Cl", "what_changes": "the surface", "here": "bare Si(100), with buckled dimers (p(2×2))"}, {"series": "on bare Si(100), with buckled dimers (p(2×2)): SiMe₃L dissociates at its bond to L", "what_changes": "the ligand L", "here": "Cl"}, {"series": "on bare Si(100), with buckled dimers (p(2×2)): a precursor of Si dissociates at its bond to Cl", "what_changes": "the rest of the precursor", "here": "SiMe₃Cl"}], "method": {"structures": "The slab was cut from the bulk crystal, with 7 atomic layers and an H-capped back. The lowest 2 layers and their H are held. The cell has r²SCAN+rVV10's own lattice constants. The p(2×2) buckling stands in for the real face's closely related c(4×2). A learned potential (or in a few steps a rule) proposed the step's product, and r²SCAN+rVV10 in our DFT code relaxed it and the surface before the step. Lower forms may exist. The periodic cell is 10.87 by 10.87 Å at 90°, with about 10 Å of vacuum along z. For this record each method relaxed all but the 32 held atoms again, in that same cell, by our quasi-Newton optimiser on VASP's forces, to 0.015 eV/Å unless a doubt says otherwise.", "dft": "Plane-wave PAW DFT in VASP 6.6.1, with a cutoff of 520 eV, a 2×2 mesh of k-points shifted from Γ by 0.5 and 0.5 of a step, Gaussian smearing of 0.01 eV, a dipole correction, and no spin unless a note says so. A value is r²SCAN+rVV10's unless it names another method.", "vibrations": "Each method's force constants are from central differences of its forces, at ±0.03 Å, or ±0.015 Å for an H on C, N, O, F or another H. Only the atoms whose positions are listed move: the added and the reacting groups, some other groups whose bond to H the step stretches, shortens or turns, and some of the atoms that hold them. The others are held in place, and atoms that a translation of the slab relates share their constants.", "bands": "A band gathers nearby modes with one assignment, and gives their summed intensity and their mean wavenumber, weighted by the intensities of r²SCAN+rVV10's modes. Another method's modes, and those with every moving H replaced by D, are matched by overlap, and left out where that is poor. Modes under 300 cm⁻¹ aren't given, nor the slab's own, nor most that are dark because like groups move out of phase. A band's coupling is the kinetic energy that the held neighbours would have as free masses, as a share of its own. It's stated from 4%, where the band is less sure, and the band is left out from 8%, or from 30% for a ligand's own motion. Some that are given still lie among the slab's own phonons, and would mix with them.", "assignments": "Our code makes the assignments, by each bond's share of the potential energy and the bends' kinetic energies. Shares are rough for bends, and for bonds in a ring or a bridge, so a name with a share under half is unsure too. “On” lists a group's bonded neighbours, and a dash says nothing of a bond's order. Symmetric and antisymmetric compare a bridge's bonds to like atoms, and otherwise the like bonds of the atom that is named first. A force constant is the Cartesian one between the bond's two atoms, along the bond, and not a valence one.", "intensities": "An intensity is the usual double-harmonic one, per mole of cells, for only the named directions of the field. The normal one is from the slope of the whole cell's dipole, so it includes the slab's screening, and is that for a field in the vacuum. That slope is found from the forces in fields of ±0.1 V/Å. The in-plane one sums both directions, from PBEsol's Born charges by perturbation theory, with no dipole correction. These are rough on so few k-points, and what their sum misses zero by is taken off the slab's own heavy atoms. ", "anharmonicity": "“With anharmonicity” is an estimate for stretches of H, which takes each bond as a Morse oscillator whose exponent is from DFT's forces at ±0.06 Å, with one exponent for all of a carbon's H. It's rough for hydrogen-bonded groups."}, "known_errors": ["Against 31 measured bands of groups on semiconductors, r²SCAN+rVV10's wavenumbers (with anharmonicity for stretches of H, and otherwise harmonic) are a median 0.6% off, or 12 cm⁻¹, with 12 too high. 30 are within 6%, and the worst is 7% off. Of 23 differences of 20 cm⁻¹ or more between like bands, 23 have the right sign, and their median error is 30%. That passed our marks, which were a median of 2.5%, nine in ten within 6%, four signs in five, and differences to 50%.", "Intensities weren't checked on surfaces. In 21 measured bands of 8 small gases, r²SCAN+rVV10's are a median 18% off, and lie between 0.7 and 1.6 times the measured ones, which are themselves unsure by 10 to 20%.", "On 10 structures, letting one more shell of atoms move moved the bands above 1200 cm⁻¹ by a median of under 0.1% (at most 0.9%), and moved or split the lower ones by a median 0.7% (at most 7.4%). The former's intensities of over 10 km/mol changed by a median of under 1% (at most 87%).", "On 10 structures, a cutoff of 800 eV with finer grids (or on a metal a finer k-mesh and semicore shells) moved the bands above 1200 cm⁻¹ by a median 0.4% (at most 0.9%), and moved or split the lower ones by a median 0.2% (at most 2.1%). The former's intensities of over 10 km/mol changed by a median 3% (at most 25%).", "Wavenumbers are unscaled, and are for this one structure at rest, with its periodic images moving in phase. Overtones, Fermi resonances, line widths, temperature, other conformers and sites, and coupling to groups that are held are all left out."], "after_the_step": {"moving_atoms": "Si₃C₃H₉Cl", "modes_given": "29 of 48", "bands": [{"assignment": "antisymmetric C–H stretch of CH₃ on Si", "at": "C74 C78 C82", "modes": 6, "harmonic_per_cm": {"r²SCAN+rVV10": 3088, "rev-vdW-DF2": 2995, "PBEsol": 3026}, "range_per_cm": [3081, 3104], "with_anharmonicity_per_cm": 2960, "harmonic_with_D_per_cm": 2284, "normal_intensity_km_per_mol": {"r²SCAN+rVV10": 14, "rev-vdW-DF2": 14, "PBEsol": 6.7}, "in_plane_intensity_km_per_mol": {"PBEsol": 14}, "bond_Å": {"r²SCAN+rVV10": 1.094, "rev-vdW-DF2": 1.104, "PBEsol": 1.104}, "force_constant_eV_per_Å2": 30.0}, {"assignment": "symmetric C–H stretch of CH₃ on Si", "at": "C74 C78 C82", "modes": 3, "harmonic_per_cm": {"r²SCAN+rVV10": 3005, "rev-vdW-DF2": 2919, "PBEsol": 2937}, "range_per_cm": [2996, 3008], "with_anharmonicity_per_cm": 2877, "harmonic_with_D_per_cm": 2158, "normal_intensity_km_per_mol": {"r²SCAN+rVV10": 2.2, "rev-vdW-DF2": 1.8, "PBEsol": 1.6}, "in_plane_intensity_km_per_mol": {"PBEsol": 19}, "bond_Å": {"r²SCAN+rVV10": 1.094, "rev-vdW-DF2": 1.104, "PBEsol": 1.105}, "force_constant_eV_per_Å2": 29.9}, {"assignment": "antisymmetric deformation of CH₃ on Si", "at": "C74 C78 C82", "modes": 6, "harmonic_per_cm": {"r²SCAN+rVV10": 1435, "rev-vdW-DF2": 1397, "PBEsol": 1371}, "range_per_cm": [1426, 1448], "harmonic_with_D_per_cm": 1036, "normal_intensity_km_per_mol": {"r²SCAN+rVV10": 3.8, "rev-vdW-DF2": 3.8, "PBEsol": 4.5}, "in_plane_intensity_km_per_mol": {"PBEsol": 58}}, {"assignment": "umbrella of CH₃ on Si", "at": "C74 C78 C82", "modes": 3, "harmonic_per_cm": {"r²SCAN+rVV10": 1250, "rev-vdW-DF2": 1222, "PBEsol": 1195}, "range_per_cm": [1248, 1265], "harmonic_with_D_per_cm": 988, "normal_intensity_km_per_mol": {"r²SCAN+rVV10": 6.5, "rev-vdW-DF2": 5.6, "PBEsol": 7.0}, "in_plane_intensity_km_per_mol": {"PBEsol": 78}}, {"assignment": "rock of CH₃ on Si", "at": "C74 C78 C82", "modes": 3, "harmonic_per_cm": {"r²SCAN+rVV10": 846, "rev-vdW-DF2": 830, "PBEsol": 817}, "range_per_cm": [843, 859], "harmonic_with_D_per_cm": 707, "normal_intensity_km_per_mol": {"r²SCAN+rVV10": 67, "rev-vdW-DF2": 58, "PBEsol": 67}, "in_plane_intensity_km_per_mol": {"PBEsol": 390}}, {"assignment": "rock of CH₃ on Si", "at": "C74 C78 C82", "share_percent": 56, "mixed_with": "antisymmetric Si–C stretch of CH₃ on Si (35%)", "modes": 1, "harmonic_per_cm": {"r²SCAN+rVV10": 738, "rev-vdW-DF2": 725, "PBEsol": 719}, "normal_intensity_km_per_mol": {"r²SCAN+rVV10": 0.9, "rev-vdW-DF2": 0.8, "PBEsol": 0.6}, "in_plane_intensity_km_per_mol": {"PBEsol": 8.7}}, {"assignment": "rock of CH₃ on Si", "at": "C74 C78 C82", "share_percent": 75, "mixed_with": "antisymmetric Si–C stretch of CH₃ on Si (22%)", "modes": 2, "harmonic_per_cm": {"r²SCAN+rVV10": 699, "rev-vdW-DF2": 684, "PBEsol": 677}, "range_per_cm": [677, 699], "harmonic_with_D_per_cm": 545, "normal_intensity_km_per_mol": {"r²SCAN+rVV10": 0.0, "rev-vdW-DF2": 0.0, "PBEsol": 0.0}, "in_plane_intensity_km_per_mol": {"PBEsol": 22}}, {"assignment": "antisymmetric Si–C stretch of CH₃ on Si", "at": "C74", "share_percent": 53, "mixed_with": "rock of CH₃ on Si (42%)", "modes": 1, "harmonic_per_cm": {"r²SCAN+rVV10": 690, "rev-vdW-DF2": 675, "PBEsol": 673}, "normal_intensity_km_per_mol": {"r²SCAN+rVV10": 0.3, "rev-vdW-DF2": 0.5, "PBEsol": 0.2}, "in_plane_intensity_km_per_mol": {"PBEsol": 15}, "bond_Å": {"r²SCAN+rVV10": 1.874, "rev-vdW-DF2": 1.887, "PBEsol": 1.879}, "force_constant_eV_per_Å2": 13.9}, {"assignment": "symmetric Si–C stretch of CH₃ on Si", "at": "C74 C78 C82", "modes": 1, "harmonic_per_cm": {"r²SCAN+rVV10": 620, "rev-vdW-DF2": 600, "PBEsol": 608}, "harmonic_with_D_per_cm": 555, "normal_intensity_km_per_mol": {"r²SCAN+rVV10": 3.8, "rev-vdW-DF2": 3.7, "PBEsol": 3.5}, "in_plane_intensity_km_per_mol": {"PBEsol": 16}, "bond_Å": {"r²SCAN+rVV10": 1.872, "rev-vdW-DF2": 1.885, "PBEsol": 1.877}, "force_constant_eV_per_Å2": 14.1}, {"assignment": "Si–Cl stretch of Cl on Si", "at": "Cl86", "modes": 1, "harmonic_per_cm": {"r²SCAN+rVV10": 512, "rev-vdW-DF2": 487, "PBEsol": 500}, "harmonic_with_D_per_cm": 511, "normal_intensity_km_per_mol": {"r²SCAN+rVV10": 13, "rev-vdW-DF2": 12, "PBEsol": 12}, "in_plane_intensity_km_per_mol": {"PBEsol": 23}, "bond_Å": {"r²SCAN+rVV10": 2.089, "rev-vdW-DF2": 2.111, "PBEsol": 2.097}, "force_constant_eV_per_Å2": 12.7}, {"assignment": "Si–Si stretch of Si on three C and Si", "at": "Si73", "share_percent": 55, "mixed_with": "motion of the slab's own bonds (37%)", "modes": 1, "harmonic_per_cm": {"r²SCAN+rVV10": 458, "rev-vdW-DF2": 445, "PBEsol": 445}, "harmonic_with_D_per_cm": 447, "normal_intensity_km_per_mol": {"r²SCAN+rVV10": 0.3, "rev-vdW-DF2": 0.4, "PBEsol": 0.3}, "in_plane_intensity_km_per_mol": {"PBEsol": 13}, "bond_Å": {"r²SCAN+rVV10": 2.351, "rev-vdW-DF2": 2.358, "PBEsol": 2.36}, "force_constant_eV_per_Å2": 8.3}], "agreement": "rev-vdW-DF2's wavenumbers lie a mean 2.6% below r²SCAN+rVV10's, and it agrees on the order of 19 of 19 pairs of bands 20 to 200 cm⁻¹ apart. PBEsol's wavenumbers lie a mean 2.9% below r²SCAN+rVV10's, and it agrees on the order of 19 of 19 pairs of bands 20 to 200 cm⁻¹ apart.", "positions_Å": "Si50 5.97 7.62 13.74; Si53 7.67 5.92 13.64; Si73 5.32 8.27 15.90; C74 3.99 9.58 15.73; H75 3.65 9.92 16.71; H76 4.37 10.46 15.18; H77 3.12 9.20 15.19; C78 6.81 8.97 16.78; H79 6.55 9.27 17.80; H80 7.62 8.24 16.83; H81 7.19 9.86 16.27; C82 4.64 6.77 16.78; H83 5.38 5.97 16.84; H84 4.34 7.03 17.80; H85 3.76 6.37 16.27; Cl86 8.22 5.37 15.59"}, "difference_spectrum": {"about": "r²SCAN+rVV10's harmonic spectrum of the moving groups alone, after the step less before, for a field along the normal, with Gaussian lines 20 cm⁻¹ wide at half height. These are its largest peaks above 950 cm⁻¹ that come from the bands given, each as the km/mol of one line of the same height. A band that only shifts makes a loss beside a gain, though one of the two can be too low or too weak to be listed. Gases aren't included. Nor are any groups that were held, whose intensities can change by as much or more, as an adsorbate screens or turns them.", "peaks": [{"per_cm": 3087, "gain": 14, "mostly": "antisymmetric C–H stretch of CH₃ on Si"}, {"per_cm": 3008, "gain": 2.1, "mostly": "symmetric C–H stretch of CH₃ on Si"}, {"per_cm": 1446, "gain": 2.9, "mostly": "antisymmetric deformation of CH₃ on Si"}, {"per_cm": 1249, "gain": 5.1, "mostly": "umbrella of CH₃ on Si"}]}, "notes": ["No bands were calculated before the step, where the reacting site has only bare atoms."], "run_times": ["r²SCAN+rVV10 relaxation in VASP, after a rough warm-up in PBEsol (86 atoms): 653 s on 32 vCPUs (AMD EPYC).", "r²SCAN+rVV10 force constants and dipole derivatives by finite differences in VASP, after a rough warm-up in PBEsol, 5 runs (86 atoms): 1,082 to 3,351 s each on 32 vCPUs (AMD EPYC, Intel Xeon).", "r²SCAN+rVV10 forces in two fields along the normal in VASP, after a rough warm-up in PBEsol (86 atoms): 537 s on 32 vCPUs (AMD EPYC).", "rev-vdW-DF2 relaxation in VASP, after a rough warm-up in PBEsol (86 atoms): 553 s on 16 vCPUs (AMD EPYC).", "rev-vdW-DF2 force constants and dipole derivatives by finite differences in VASP, after a rough warm-up in PBEsol, 3 runs (86 atoms): 1,738 to 6,672 s each on 16 vCPUs (AMD EPYC, Intel Xeon).", "rev-vdW-DF2 forces in two fields along the normal in VASP, after a rough warm-up in PBEsol (86 atoms): 715 s on 16 vCPUs (AMD EPYC).", "PBEsol relaxation in VASP, after a rough warm-up in PBEsol (86 atoms): 418 s on 16 vCPUs (AMD EPYC).", "PBEsol force constants and dipole derivatives by finite differences in VASP, after a rough warm-up in PBEsol, 3 runs (86 atoms): 650 to 4,008 s each on 16 vCPUs (AMD EPYC, Intel Xeon).", "PBEsol Born charges by perturbation theory in VASP, after a rough warm-up in PBEsol (86 atoms): 2,169 s on 16 vCPUs (AMD EPYC).", "PBEsol forces in two fields along the normal in VASP, after a rough warm-up in PBEsol (86 atoms): 348 s on 16 vCPUs (AMD EPYC)."]}